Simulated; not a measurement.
{"formula": "Sc3FeSi3", "space_group": "C2/m", "property": "altermagnetism and spin splitting", "method": {"name": "r²SCAN", "program": "dft", "known_error": "Its classing of a given order agreed with a second analysis for all 137 antiferromagnets in our tests, so it is as sure as the calculated order and structure."}, "notes": ["In the calculated order, spins are opposed in all of the Fe–Fe pairs at 2.98 Å and in none at 3.98 Å. The real crystal's pattern can be another.", "The remaining notes are on the crystal's structure and ground state.", "r²SCAN puts the magnetic metals Cr, Fe and Co too low in energy beside many of their compounds, so one that has been made can seem unstable, most of all where that element is among its competing phases.", "r²SCAN can give a metal moments that are too large, or that the real one lacks, and can choose the wrong order."], "structure": {"cell": {"a": 9.893, "b": 3.977, "c": 12.861, "beta": 110.77}, "sites": [["Sc", "4i", 0.0251, 0, 0.3778], ["Sc", "4i", 0.1002, 0, 0.9204], ["Sc", "4i", 0.2457, 0, 0.2265], ["Fe", "4i", 0.2562, 0, 0.5879], ["Si", "4i", 0.365, 0, 0.4549], ["Si", "4i", 0.382, 0, 0.9251], ["Si", "4i", 0.4536, 0, 0.7618]], "relaxed_in": "r²SCAN", "starting_structure": "a calculated one from the Open Quantum Materials Database"}, "values": {"is_altermagnet": false, "largest_spin_moment_within_a_sphere_μB": 1.72}, "ground_state": {"method": "r²SCAN", "program": "dft", "energy_above_hull_meV_per_atom": 2, "magnetic_order": "antiferromagnetic"}, "notes_on_the_results": {"notes": ["It isn't an altermagnet, since a translation takes one spin's atoms to the other's, which makes the two spins' bands the same at every k-point. None of the orders that were searched is one."]}}